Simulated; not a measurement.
{"material": "amorphous SiO₂/largely crystalline HfO₂ with an oxide layer of 50% Ce and 50% Po", "family": "dipole layers between amorphous silica and largely crystalline hafnia", "design": {"dopant": "Ce", "codopant": "Po", "share": 50}, "added_cations_1e14_per_cm2": {"Ce": 3.63, "Po": 3.63}, "method": "Learned potentials made this structure. NEP89 quenched the two films, and PET-MAD relaxed them, and then, with every mass set to 25 u, melted the middle of the stack at 5000 K, held it at 3200 K for 4.5 ps, cooled it to 1400 K in 9 ps and then to 100 K, and relaxed it. r²SCAN at 500 eV (PAW, Γ point, dipole correction) then relaxed it for up to 12 steps, towards 0.12 eV/Å. Atoms tagged 0 stayed where the potentials put them, and those tagged 2 moved as one body. The undoped stacks' and crystalline oxides' values were calculated beforehand in the DFT code, with the same PAW files. A threshold shift is the vacuum step of a blank, which is the same stack with a layer of HfO₂, less this stack's.", "check_against_measurements": "This method missed its check: for six elements, differences between mean shifts were 0.32 V off, where 0.25 was allowed and predicting no change gives 0.44. That supports a large change's direction, and not its size. The other quantities are unchecked. No measured shift was compared for Ce. No measured shift was compared for Po.", "limits": "There is no silicon channel, gate metal or fixed charge, and the layer was put at the interface by hand. The potentials have no explicit long-range electrostatics. PET-MAD's energies favour large dipoles more than r²SCAN's do, so it probably exaggerates differences between layers. The slab's free faces can set its gap. The melt's height is fixed by an assumed volume for each oxide, which the added thickness mostly repeats.", "note": "This is one small glass. Its step scatters from glass to glass by 0.6 to 1.2 V, depending on the layer, so only the mean of many is a prediction. A state's shares are as the DFT code divides it among the atoms, and another division would give other shares.", "zero_of_the_shifts": "The blank only adds HfO₂ to HfO₂, which should shift nothing, yet its vacuum step lies 0.26 ± 0.05 V from that of the stack with no layer, for an unknown cause. So the zero of these shifts is unsure by about that much, and those from the blank were mostly more negative than the measured ones.", "threshold_shift_of_all_cells_V": {"mean": -0.741, "standard_error": 0.06, "cells": 122, "mean_from_the_stack_with_no_layer": -0.474}, "r2SCAN": {"vacuum_step_hafnia_less_silica_eV": -0.318, "slab_gap_eV": 1.028, "highest_filled_state_shares": {"Si": 0.0, "O": 0.95, "Hf": 0.04, "Ce": 0.0, "Po": 0.0}, "lowest_empty_state_shares": {"Si": 0.0, "O": 0.03, "Hf": 0.0, "Ce": 0.97, "Po": 0.0}, "threshold_shift_V": -1.987, "largest_force_left_eV_per_angstrom": 0.105, "dopants": {"Ce": {"effective_coordination_number": 5.07, "oxygen_bond_angstrom": 2.24, "share_of_its_oxygens_on_Si": 0.55, "share_of_its_oxygens_on_Hf": 0.6}, "Po": {"effective_coordination_number": 3.88, "oxygen_bond_angstrom": 2.113, "share_of_its_oxygens_on_Si": 0.62, "share_of_its_oxygens_on_Hf": 0.5}}, "Si_O_Si_bridges": 35, "oxygens_on_one_Si": 26, "O_O_bonds": 0}, "structure_from_the_learned_potentials": {"cell_angstrom": [10.5, 10.5, 30.0], "elements": "Si O Si Si Si O O Si O O Si O O O O O Si O Si O O O O Si O Si Si O O O O Si O O O Si Si Si O O O Si Si Si Si O Si O O O O O O Si O O Si O O O O O O O O O Si O O Si O O Hf Hf O O O O Hf O Hf O O O O O O O Hf O O O O Hf Hf O O O Hf Hf O O Hf Hf O O O Hf O O O O O O O Hf Hf O Hf O O O O O O O O Hf O Hf O Hf Hf O O Hf O Hf O Hf O Hf Hf O Ce O Ce O Po O O O O O O O O Po O O Po Ce O O Ce O Po O", "tags": "000101000001100001110101011000110100001110110110101011000011010011101011212221211122111211212222122122212211221122212211112211121211211221221111111111111111111111111111", "positions_angstrom": [[4.517, 4.554, 6.417], [3.075, 4.313, 7.111], [4.161, 9.939, 6.434], [0.124, 2.677, 16.184], [8.043, 7.101, 6.5], [4.236, 0.527, 10.451], [4.951, 3.144, 5.761], [3.866, 0.668, 8.915], [1.1, 3.578, 8.777], [8.564, 9.489, 8.866], [5.426, 1.963, 6.778], [10.432, 9.73, 13.362], [1.713, 4.342, 19.432], [9.339, 2.092, 8.505], [1.422, 2.11, 6.67], [8.844, 5.83, 5.903], [1.598, 0.598, 7.251], [5.624, 6.191, 9.872], [6.27, 6.588, 13.967], [1.474, 3.44, 16.617], [9.036, 8.365, 6.562], [4.988, 6.946, 14.856], [6.899, 2.22, 7.343], [9.945, 3.126, 12.251], [2.257, 0.732, 8.729], [6.059, 7.223, 11.105], [8.694, 8.833, 10.371], [7.51, 6.721, 7.998], [4.508, 1.939, 8.132], [8.569, 0.456, 6.609], [10.094, 8.088, 10.674], [9.122, 0.056, 12.853], [5.689, 4.797, 7.524], [0.457, 2.214, 14.61], [2.621, 10.382, 6.215], [6.006, 6.187, 8.296], [9.541, 4.578, 6.619], [8.461, 1.982, 7.124], [7.316, 7.824, 13.894], [7.504, 7.764, 10.639], [9.291, 4.293, 13.125], [9.264, 9.726, 7.398], [1.773, 2.328, 13.676], [7.638, 9.046, 14.934], [1.624, 3.633, 7.224], [0.2, 6.352, 16.669], [1.473, 6.633, 15.709], [5.227, 0.574, 5.963], [4.159, 3.801, 18.115], [0.638, 4.596, 6.36], [1.16, 3.179, 12.363], [5.017, 7.252, 7.576], [1.386, 5.683, 10.917], [7.926, 4.864, 18.54], [9.304, 4.631, 8.253], [4.519, 5.859, 5.426], [5.155, 7.275, 5.949], [0.322, 10.137, 7.443], [7.837, 8.733, 18.36], [2.323, 8.737, 12.549], [6.736, 7.377, 5.565], [6.991, 5.228, 14.569], [4.384, 8.617, 5.528], [4.37, 9.854, 8.074], [3.982, 2.682, 11.952], [9.737, 3.51, 10.696], [5.727, 1.597, 15.545], [8.979, 3.137, 6.102], [9.373, 6.913, 19.41], [10.008, 3.449, 9.138], [2.976, 3.062, 14.502], [5.146, 3.135, 15.751], [3.699, 2.988, 23.054], [2.012, 2.043, 20.332], [8.942, 1.578, 22.568], [3.701, 1.616, 24.528], [1.952, 4.106, 22.751], [3.868, 8.247, 20.904], [0.2, 2.992, 23.049], [2.621, 9.272, 18.207], [5.52, 7.263, 20.041], [10.174, 1.533, 17.226], [5.448, 1.578, 22.568], [3.697, 6.876, 24.499], [1.784, 6.911, 19.405], [9.336, 4.371, 19.309], [0.133, 2.754, 20.913], [1.954, 9.363, 22.74], [5.079, 0.206, 20.772], [5.485, 1.476, 13.909], [7.2, 4.437, 24.572], [10.371, 9.096, 18.285], [3.696, 4.434, 24.574], [0.203, 8.246, 23.02], [5.448, 5.584, 24.137], [8.948, 4.103, 22.757], [5.123, 8.474, 11.492], [3.706, 9.672, 24.558], [8.953, 0.322, 24.145], [9.299, 7.616, 17.435], [5.448, 4.104, 22.762], [0.202, 4.436, 24.566], [7.202, 8.243, 23.024], [3.28, 2.503, 16.763], [0.199, 6.876, 24.492], [5.445, 6.831, 22.546], [0.922, 0.312, 19.862], [8.959, 8.98, 20.091], [5.457, 9.361, 22.743], [1.952, 6.836, 22.541], [5.539, 9.433, 19.309], [8.955, 8.54, 15.71], [7.197, 1.618, 24.529], [0.204, 9.674, 24.558], [0.202, 1.617, 24.519], [1.108, 0.149, 17.798], [3.704, 8.244, 23.021], [7.197, 6.876, 24.5], [8.769, 2.437, 20.124], [7.22, 8.239, 20.919], [4.624, 7.138, 18.177], [3.818, 2.887, 20.911], [8.944, 6.833, 22.542], [7.206, 9.673, 24.563], [5.613, 1.538, 19.433], [3.199, 0.254, 20.692], [6.769, 5.529, 19.5], [1.951, 5.584, 24.13], [2.459, 1.683, 18.399], [7.197, 2.99, 23.055], [0.244, 8.444, 20.956], [1.741, 9.857, 14.363], [8.949, 5.584, 24.132], [4.395, 5.489, 20.129], [1.976, 0.566, 15.975], [5.455, 0.322, 24.147], [1.956, 1.58, 22.566], [3.148, 5.579, 18.511], [8.952, 9.361, 22.74], [1.955, 0.322, 24.144], [2.804, 6.127, 16.5], [2.081, 8.986, 20.106], [5.464, 3.679, 19.786], [7.339, 3.315, 18.499], [4.186, 8.346, 16.35], [6.385, 9.22, 15.968], [0.919, 7.32, 12.173], [8.143, 5.788, 17.211], [0.344, 5.682, 20.325], [7.175, 1.336, 16.179], [1.794, 8.241, 15.589], [7.142, 3.067, 21.004], [7.968, 10.334, 13.986], [9.414, 1.642, 12.551], [4.678, 0.844, 16.58], [3.465, 5.181, 12.568], [3.837, 9.593, 14.437], [9.046, 5.293, 14.963], [2.273, 0.914, 13.115], [8.401, 0.489, 19.737], [4.812, 3.636, 13.58], [6.791, 0.171, 17.935], [0.96, 6.165, 14.228], [9.267, 3.594, 15.994], [4.313, 10.228, 12.406], [6.067, 6.208, 12.387], [2.819, 4.228, 10.96], [8.519, 10.04, 11.441]]}, "structure_after_r2SCAN": {"cell_angstrom": [10.5, 10.5, 30.0], "elements": "Si O Si Si Si O O Si O O Si O O O O O Si O Si O O O O Si O Si Si O O O O Si O O O Si Si Si O O O Si Si Si Si O Si O O O O O O Si O O Si O O O O O O O O O Si O O Si O O Hf Hf O O O O Hf O Hf O O O O O O O Hf O O O O Hf Hf O O O Hf Hf O O Hf Hf O O O Hf O O O O O O O Hf Hf O Hf O O O O O O O O Hf O Hf O Hf Hf O O Hf O Hf O Hf O Hf Hf O Ce O Ce O Po O O O O O O O O Po O O Po Ce O O Ce O Po O", "tags": "000101000001100001110101011000110100001110110110101011000011010011101011212221211122111211212222122122212211221122212211112211121211211221221111111111111111111111111111", "positions_angstrom": [[4.517, 4.554, 6.417], [3.075, 4.313, 7.111], [4.161, 9.939, 6.434], [0.451, 3.023, 16.093], [8.043, 7.101, 6.5], [4.262, 0.601, 10.438], [4.951, 3.144, 5.761], [3.866, 0.668, 8.915], [1.1, 3.578, 8.777], [8.564, 9.489, 8.866], [5.426, 1.963, 6.778], [10.678, 9.964, 13.288], [2.097, 4.718, 19.358], [9.339, 2.092, 8.505], [1.422, 2.11, 6.67], [8.844, 5.83, 5.903], [1.598, 0.598, 7.251], [5.712, 6.227, 9.887], [6.465, 6.826, 13.947], [1.82, 3.781, 16.473], [9.036, 8.365, 6.562], [5.18, 7.194, 14.814], [6.899, 2.22, 7.343], [10.124, 3.322, 12.234], [2.257, 0.732, 8.729], [6.218, 7.29, 11.076], [8.842, 8.904, 10.384], [7.51, 6.721, 7.998], [4.508, 1.939, 8.132], [8.569, 0.456, 6.609], [10.283, 8.236, 10.664], [9.343, 0.242, 12.789], [5.689, 4.797, 7.524], [0.733, 2.522, 14.521], [2.621, 10.382, 6.215], [6.006, 6.187, 8.296], [9.541, 4.578, 6.619], [8.461, 1.982, 7.124], [7.393, 8.141, 13.728], [7.7, 7.787, 10.676], [9.545, 4.519, 13.106], [9.264, 9.726, 7.398], [2.027, 2.59, 13.552], [7.837, 9.259, 14.834], [1.624, 3.633, 7.224], [0.504, 6.634, 16.512], [1.813, 6.907, 15.6], [5.227, 0.574, 5.963], [4.541, 4.179, 18.003], [0.638, 4.596, 6.36], [1.346, 3.366, 12.222], [5.017, 7.252, 7.576], [1.572, 5.907, 10.638], [8.308, 5.22, 18.442], [9.304, 4.631, 8.253], [4.519, 5.859, 5.426], [5.155, 7.275, 5.949], [0.322, 10.137, 7.443], [8.228, 9.11, 18.225], [2.602, 8.998, 12.469], [6.736, 7.377, 5.565], [7.292, 5.561, 14.579], [4.384, 8.617, 5.528], [4.37, 9.854, 8.074], [4.281, 2.966, 11.716], [9.77, 3.618, 10.683], [6.015, 1.971, 15.393], [8.979, 3.137, 6.102], [9.76, 7.28, 19.287], [10.008, 3.449, 9.138], [3.236, 3.398, 14.295], [5.431, 3.511, 15.557], [4.113, 3.363, 22.924], [2.412, 2.384, 20.218], [9.356, 1.952, 22.439], [4.115, 1.99, 24.398], [2.366, 4.48, 22.622], [4.237, 8.568, 20.783], [0.614, 3.366, 22.92], [3.016, 9.616, 18.079], [5.917, 7.637, 19.987], [10.54, 1.901, 17.177], [5.862, 1.952, 22.438], [4.111, 7.25, 24.369], [2.156, 7.28, 19.301], [9.715, 4.739, 19.213], [0.545, 3.118, 20.787], [2.368, 9.737, 22.61], [5.474, 0.694, 20.663], [5.76, 1.812, 13.754], [7.614, 4.811, 24.443], [10.749, 9.455, 18.096], [4.11, 4.808, 24.444], [0.617, 8.62, 22.89], [5.862, 5.958, 24.008], [9.362, 4.478, 22.628], [5.292, 8.563, 11.362], [4.119, 10.046, 24.428], [9.366, 0.696, 24.016], [9.659, 7.955, 17.334], [5.861, 4.478, 22.632], [0.616, 4.811, 24.437], [7.616, 8.617, 22.894], [3.646, 2.928, 16.671], [0.613, 7.25, 24.362], [5.859, 7.205, 22.416], [1.306, 0.653, 19.749], [9.347, 9.365, 19.977], [5.871, 9.735, 22.613], [2.366, 7.21, 22.412], [5.952, 9.83, 19.273], [9.152, 8.626, 15.519], [7.611, 1.992, 24.4], [0.618, 10.048, 24.428], [0.615, 1.992, 24.389], [1.479, 0.506, 17.68], [4.118, 8.618, 22.892], [7.611, 7.251, 24.371], [9.192, 2.784, 20.02], [7.64, 8.602, 20.795], [4.979, 7.514, 18.118], [4.249, 3.196, 20.773], [9.358, 7.207, 22.413], [7.62, 10.047, 24.434], [6.002, 1.925, 19.242], [3.6, 0.596, 20.552], [7.168, 5.911, 19.402], [2.365, 5.958, 24.001], [2.84, 2.036, 18.262], [7.611, 3.364, 22.925], [0.636, 8.796, 20.817], [1.99, 10.11, 14.243], [9.363, 5.958, 24.003], [4.796, 5.832, 20.05], [2.23, 0.815, 15.815], [5.868, 0.696, 24.017], [2.369, 1.954, 22.437], [3.53, 5.935, 18.468], [9.366, 9.735, 22.611], [2.369, 0.696, 24.014], [3.113, 6.435, 16.457], [2.478, 9.332, 20.008], [5.884, 4.052, 19.668], [7.697, 3.694, 18.372], [4.449, 8.674, 16.34], [6.647, 9.507, 15.912], [1.294, 7.479, 12.02], [8.498, 6.131, 17.1], [0.721, 6.066, 20.223], [7.464, 1.691, 16.01], [2.097, 8.521, 15.491], [7.544, 3.402, 20.873], [8.204, 10.566, 13.937], [9.612, 1.827, 12.522], [4.963, 1.231, 16.424], [3.589, 5.44, 12.34], [4.123, 9.873, 14.349], [9.329, 5.623, 14.927], [2.554, 1.178, 13.021], [8.777, 0.857, 19.604], [5.042, 3.891, 13.356], [7.141, 0.534, 17.812], [1.348, 6.443, 14.101], [9.612, 3.948, 15.948], [4.622, 10.362, 12.374], [6.216, 6.323, 12.397], [2.985, 4.433, 10.777], [8.7, 10.164, 11.411]]}, "run_times": ["melt and quench of 2 cells with the learned potential PET-MAD, 64 runs (168 atoms): 2,161 to 6,933 s each on 4 vCPUs (AMD EPYC, Intel Xeon).", "r²SCAN relaxation, 127 runs (168 atoms): 713 to 6,654 s each on 16 vCPUs (AMD EPYC, Intel Xeon).", "HSE06 single point, 4 runs (168 atoms): 959 to 1,657 s each on 16 vCPUs (AMD EPYC, Intel Xeon).", "r²SCAN relaxation, with no result as it passed its time limit: 21,604 s on 16 vCPUs (Intel Xeon)."]}